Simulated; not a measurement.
{"formula": "ZnTiO3", "space_group": "R3c", "property": "point defect", "of": {"defect": "Co on Zn's site"}, "method": {"name": "HSE06 supercell at one k-point, with the atoms held where r²SCAN left them after a search in PBEsol, and corrected for its size", "program": "VASP 6.6.1, with our DFT code for the band gap and the permittivities, and pydefect 0.10.1 for the correction", "known_error": "Twelve levels of V to Ni in five semiconductors, none an oxide or halide, lay 0.2 eV too near the valence band on average and up to 0.75."}, "notes": ["Charges from +3 to −1 were calculated, in a supercell of 80 atoms whose images lie 10.2 Å apart. There, at one mean-value k-point, away from Γ, VASP relaxed 21 defect structures with PBEsol, and then, with r²SCAN, the best at each charge that the defect held. A relaxation stops, often at its first step in the second functional, once it is predicted to gain under 4 meV more in the first or 8 meV in the second, and that gain is counted. One that runs out of steps may have up to 50 meV left. The size correction (after Kumagai and Oba) uses a static permittivity of 28 to 37 by axis.", "Only the nearest neighbours are listed, so longer bonds may be left out.", "In such a compound of Ti, HSE06's gap may be too wide as well as too narrow, and the levels' depths err with it.", "The remaining notes are on the crystal's structure and ground state.", "A real form can lie above another if it is made at high pressure or temperature. DFT can also misrank two forms, as r²SCAN puts rutile above anatase, and hcp Co above bcc.", "In a wide-gap oxide of Ti, V, Nb, Ta, Mo or W, the gap in r²SCAN is typically 0 to 15% below the measured edge of absorption, by our tests."], "caution": "Some of these results are doubtful; see the notes after them.", "structure": {"cell": {"a": 5.083, "c": 13.752}, "sites": [["Zn", "6a", 0, 0, 0], ["Ti", "6a", 0, 0, 0.2204], ["O", "18b", 0.0429, 0.3434, 0.2829]], "relaxed_in": "r²SCAN", "starting_structure": "a calculated one from the Materials Project"}, "values": {"host_band_gap_eV": 4.57, "stable_charges": [3, 2, 1, 0, -1], "transition_levels": [{"charges": "+3/+2", "above_valence_band_eV": 0.03, "below_conduction_band_eV": 4.54}, {"charges": "+2/+1", "above_valence_band_eV": 0.65, "below_conduction_band_eV": 3.92}, {"charges": "+1/0", "above_valence_band_eV": 1.52, "below_conduction_band_eV": 3.05}, {"charges": "0/-1", "above_valence_band_eV": 4.11, "below_conduction_band_eV": 0.46}]}, "ground_state": {"method": "r²SCAN", "program": "our DFT code", "energy_above_hull_meV_per_atom": 35, "magnetic_order": "none"}, "notes_on_the_results": {"notes": ["VASP then ran HSE06 on five of the defect's structures and on the perfect cell, with the atoms held. Those are the states that were stable in r²SCAN or might become so, and the hybrid hasn't tested any other charge. The valence-band top is the perfect cell's highest level, moved by r²SCAN's step from its k-point to the true top, and the gap of 4.6 eV is HSE06's by our DFT code.", "As the Fermi level rises through the gap, the defect's charge goes from +3 to +2, then +1, then 0, then −1. (+3/+2) lies 0.03 eV above the valence-band top and 4.54 eV below the conduction-band bottom. (+2/+1) lies 0.65 eV above the valence-band top and 3.92 eV below the conduction-band bottom. (+1/0) lies 1.52 eV above the valence-band top and 3.05 eV below the conduction-band bottom. (0/−1) lies 4.11 eV above the valence-band top and 0.46 eV below the conduction-band bottom.", "Counting from the valence-band top, the study from r²SCAN's energies, in the same gap, has (+3/+2) at 0.69 eV; (+2/+1) at 1.13 eV; (+1/0) at 2.15 eV; (0/−1) at 3.51 eV.", "At a charge of +1, it has 6 O at 1.92 to 1.97 Å, where Zn had 6 O at 2.01 to 2.24 Å, and lies 0.3 Å off the site. At a charge of 0, with three unpaired electrons and 91% of the atoms' spin on one Co, it has 6 O at 2.02 to 2.17 Å, where Zn had 6 O at 2.01 to 2.24 Å. At a charge of +2, with one unpaired electron and 87% of the atoms' spin on one Co, it has 6 O at 1.91 Å, where Zn had 6 O at 2.01 to 2.24 Å, and lies 0.3 Å off the site. At a charge of −1, with two unpaired electrons and 74% of the atoms' spin on one Co, it has 6 O at 2.11 Å, where Zn had 6 O at 2.01 to 2.24 Å, and lies 0.3 Å off the site. At a charge of +3, with two unpaired electrons and 80% of the atoms' spin on one Co and one O, it has 6 O at 1.78 to 1.94 Å, where Zn had 6 O at 2.01 to 2.24 Å, and lies 0.3 Å off the site.", "At a charge of +3, HSE06 leaves a force of 1.3 eV/Å, net of any in the perfect cell, on an atom, so that state might gain up to some tenths of an eV by relaxing.", "Where Co has a partly filled d or f shell, its levels are less sure, since its structures and spins are r²SCAN's, and a hybrid too can misplace such a shell. That near the valence-band top, and at so high a charge, (+3/+2) may not lie in the gap at all, given the error of the correction for the cell's size.", "The remaining notes are on the crystal's structure and ground state.", "Another structure of this formula, one from the Materials Project in space group R-3, lies 26 meV per atom below the crystal."]}, "run_times": {"this_property": ["Our DFT code, r²SCAN single point (10 atoms, 108 k-points): 6 s on 4 vCPUs (Intel Xeon 6975P-C).", "Our DFT code, HSE06 single point with band energies (10 atoms, 4×4×4 k-mesh, bands at 2 k-points): 19 s on 16 vCPUs (AMD EPYC).", "Our DFT code, r²SCAN single point with band energies (10 atoms, 6×6×6 k-mesh, bands at 4 k-points): 11 s on 4 vCPUs (AMD EPYC).", "Our DFT code, r²SCAN DFPT Γ-point phonons, permittivity and Born charges with their ground state (10 atoms, 108 k-points, further k-points of its own for the field's response): 24 s on 4 vCPUs (AMD EPYC 9R45).", "pydefect, finite-size charge corrections, 28 runs: 2 to 3 s each on 4 vCPUs, summing to 61 s.", "Its runs, timed or not, include those on the perfect crystal, and the semilocal search for the defect's structures."]}}